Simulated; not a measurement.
{"formula": "LiAg2CuCl6", "space_group": "P1", "property": "magnetic ground state among collinear orders", "method": {"name": "r²SCAN+U (U = 3 eV on Cu)", "program": "dft", "known_error": "It can choose the wrong order, or give one to a crystal that really has none, and on three antiferromagnets of divalent Cu in our tests, r²SCAN with a U made the strongest coupling 1.3 to 1.9 times the measured one. Its competing phases and elements may have used any of our builds. Put on one zero, their energies agreed within 0.13 meV per atom in nine of ten, but about one magnetic run in fifty ended in another state."}, "notes": ["The moments are spins alone, and a site's is that within a sphere whose radius is about 0.4 of its atom's shortest bond.", "A label such as Ag1 counts that element's sites, in the structure's order.", "Where Cu is beyond divalent, the gap and the moments can be false: r²SCAN with a U gave both to LaCuO₃, whose films are paramagnetic metals (Wang et al., arXiv:2504.07369, 2025)."], "caution": "Some of these results are doubtful; see the notes after them.", "structure": {"cell": {"a": 6.372, "b": 6.415, "c": 6.777, "alpha": 69.08, "beta": 63.21, "gamma": 64.81}, "sites": [["Li", "1a", 0, 0, 0], ["Ag", "1a", 0.2604, 0.2787, 0.1409], ["Ag", "1a", 0.775, 0.797, 0.6031], ["Cu", "1a", 0.45, 0.4705, 0.5638], ["Cl", "1a", 0.0957, 0.3727, 0.805], ["Cl", "1a", 0.1628, 0.8762, 0.3233], ["Cl", "1a", 0.3775, 0.6899, 0.8137], ["Cl", "1a", 0.5512, 0.2452, 0.3217], ["Cl", "1a", 0.6969, 0.0441, 0.8513], ["Cl", "1a", 0.8129, 0.5638, 0.3525]], "relaxed_in": "r²SCAN+U (U = 3 eV on Cu)", "starting_structure": "a calculated one from the Alexandria database"}, "values": {"magnetic_order": "antiferromagnetic", "kind_of_order_is_decided_in_this_method": true, "net_moment_μB_per_formula_unit": 0.0, "site_moments_μB": {"Ag1": [0.04, -0.04], "Ag2": [0.3, -0.3], "Cu": [0.56, -0.56], "Cl1": [0.07, -0.07], "Cl2": [0.11, -0.11], "Cl4": [0.06, -0.06], "Cl5": [0.1, -0.1]}, "list_of_orders": [{"order": "the ground state's order (spins opposed in all of the Ag2–Cu pairs at 3.65 Å, none at 3.83 Å, none at 3.88 Å and none at 5.73 Å)", "energy_meV_per_magnetic_atom": -2.7}, {"order": "spins opposed in all of the Ag2–Cu pairs at 3.65 Å, none at 3.83 Å, all at 3.88 Å and all at 5.73 Å", "energy_meV_per_magnetic_atom": -0.8}, {"order": "spins opposed in none of the Ag2–Cu pairs at 3.65 Å, none at 3.83 Å, all at 3.88 Å and none at 5.73 Å", "energy_meV_per_magnetic_atom": -0.8}, {"order": "spins opposed in none of the Ag2–Cu pairs at 3.65 Å, none at 3.83 Å, none at 3.88 Å and all at 5.73 Å", "energy_meV_per_magnetic_atom": -0.6}, {"order": "spins opposed in all of the Ag2–Cu pairs at 3.65 Å, all at 3.83 Å, all at 3.88 Å and all at 5.73 Å", "energy_meV_per_magnetic_atom": 0}]}, "ground_state": {"method": "r²SCAN+U", "program": "dft", "energy_above_hull_meV_per_atom": 42}, "notes_on_the_results": {"notes": ["By their coarse meshes of k-points, the list's energies can be several meV off.", "Spins are opposed in all of the Ag2–Cu pairs at 3.65 Å and in none at 3.83 Å. The spins form (111) layers 1.6 to 3.5 Å apart, two up and two down.", "This is the lowest state found from 15 collinear starts. The list's distances and energies, per magnetic atom, are from rougher runs with fewer k-points, on the structure relaxed from parallel spins. With the full k-points, and relaxed only where that promised a gain, this state lies 2.7 meV per magnetic atom below the state that parallel spins led to. Relaxing this order promised next to no gain, so its structure is the one to which the parallel start relaxed. Some spins of a parallel start turned over by themselves, so there is no relaxed parallel state to compare with. The list leaves out further states, from +1.2 up. The atoms that count as magnetic here are half of the Ag and all of the Cu.", "The electrons with a U may settle in several states, and this is the lowest that a search found in this cell.", "The crystal has moments on Ag, which has no U, and in our tests on such compounds so narrow a gap in r²SCAN+U was typically a seventh of HSE06's."]}}